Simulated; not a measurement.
{"formula": "Mn2Si(P2O7)2", "space_group": "C2/c", "property": "electronic permittivity and Born charges", "method": {"name": "HSE06 perturbation theory, with the ions held, on the structure from r²SCAN+U (U = 1.7 eV on Mn), in its magnetic order", "program": "dft", "known_error": "In our tests of HSE06 on 15 magnetic insulators, beside four in which it gave no value or didn't finish, the electronic permittivity was typically 6% from the measured one, and no crystal's mean error was much over 10%, except in two compounds of Eu, whose values were 20 and 51% too high."}, "notes": ["The indices and the reflectance, at normal incidence, hold well below the gap and above the vibrations, and the polarisability is by Clausius and Mossotti's relation. A single permittivity is a mean over directions, and the single index and the reflectance follow from the mean electronic permittivity. The principal indices are listed lowest first, and the birefringence is their spread.", "Tensors have x along a and y in the plane of a and b, and a Born tensor is that of the atom at its site's listed position, with a row for each direction of the field. An element's sites are numbered in the structure's order.", "The structure's stability wasn't tested in HSE06.", "The remaining notes are on the crystal's structure and ground state.", "In our tests on oxides of divalent Mn or Ni, the gap in r²SCAN with a U was mostly too narrow, by up to 1.8 eV.", "r²SCAN+U can choose the wrong magnetic order, or give one to a crystal that really has none."], "values": {"electronic_permittivity": 2.55, "refractive_index": 1.6, "principal_refractive_indices": [1.588, 1.602, 1.603], "birefringence": 0.015, "reflectance_below_the_gap": 0.053, "electronic_polarisability_Å3_per_formula_unit": 21.4, "electronic_permittivity_tensor": [[2.52, 0, -0.01], [0, 2.57, 0], [-0.01, 0, 2.56]], "born_charges_e": [{"site": "Mn", "mean": 2.42, "tensor": [[2.31, 0.07, 0.03], [-0.3, 2.6, -0.06], [-0.09, 0.11, 2.36]]}, {"site": "Si", "mean": 3.86, "tensor": [[4.51, 0, -0.05], [0, 3.33, 0], [0.44, 0, 3.75]]}, {"site": "P1", "mean": 3.66, "tensor": [[3.7, 0.09, -0.48], [0.3, 3.46, -0.04], [-0.09, 0.17, 3.82]]}, {"site": "P2", "mean": 3.74, "tensor": [[3.53, 0.37, 0.38], [-0.09, 3.73, 0.15], [0, 0.16, 3.95]]}, {"site": "O1", "mean": -1.81, "tensor": [[-2.77, -0.6, 0.86], [-0.53, -1.22, 0.33], [0.72, 0.33, -1.43]]}, {"site": "O2", "mean": -1.9, "tensor": [[-2.02, -0.83, -1.03], [-0.68, -1.59, -0.76], [-1.08, -0.9, -2.1]]}, {"site": "O3", "mean": -1.74, "tensor": [[-1.22, 0.12, 0.54], [0.15, -1.21, -0.61], [0.56, -0.67, -2.8]]}, {"site": "O4", "mean": -1.49, "tensor": [[-1.34, 0.47, 0.07], [0.55, -2.08, -0.08], [0.02, -0.03, -1.06]]}, {"site": "O5", "mean": -1.55, "tensor": [[-1.41, -0.56, 0.13], [-0.46, -1.97, 0.39], [0.16, 0.41, -1.27]]}, {"site": "O6", "mean": -1.62, "tensor": [[-1.48, 0.44, -0.25], [0.37, -1.58, 0.04], [-0.34, 0.07, -1.78]]}, {"site": "O7", "mean": -1.64, "tensor": [[-1.54, -0.58, -0.21], [-0.6, -1.81, -0.18], [-0.08, -0.14, -1.56]]}]}, "structure": {"cell": {"a": 17.14, "b": 5.072, "c": 12.411, "beta": 103.35}, "sites": [["Mn", "8f", 0.2461, 0.1544, 0.1313], ["Si", "4e", 0, 0.8511, 0.25], ["P", "8f", 0.1218, 0.3583, 0.6324], ["P", "8f", 0.1338, 0.169, 0.4147], ["O", "8f", 0.0433, 0.3363, 0.6765], ["O", "8f", 0.0636, 0.037, 0.3296], ["O", "8f", 0.0914, 0.2156, 0.5153], ["O", "8f", 0.1393, 0.3591, 0.1177], ["O", "8f", 0.153, 0.426, 0.3697], ["O", "8f", 0.1891, 0.1942, 0.7014], ["O", "8f", 0.2015, 0.0238, 0.9529]], "relaxed_in": "r²SCAN+U (U = 1.7 eV on Mn)", "starting_structure": "a measured one from the Crystallography Open Database"}, "ground_state": {"method": "r²SCAN+U", "program": "dft", "energy_above_hull_meV_per_atom": 0, "magnetic_order": "antiferromagnetic"}, "run_times": {"this_property": ["HSE06 single point (42 atoms, 9 k-points, spin-polarised): 58 s on 16 vCPUs (AMD EPYC).", "HSE06 DFPT permittivity and Born charges with their ground state (42 atoms, 9 k-points, spin-polarised): 16 min on 32 vCPUs (AMD EPYC).", "Together these used 8.6 vCPU-hours."]}}